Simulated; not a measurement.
{"formula": "La4Zn3O9", "space_group": "Pnma", "property": "effective masses", "method": {"name": "r²SCAN without spin–orbit coupling or phonons, as the bare bands' conductivity masses, averaged over each edge's carriers at 300 K", "program": "The DFT code and BoltzTraP2 26.3.1", "known_error": "In our tests against HSE06 with spin–orbit coupling, r²SCAN's mean masses were 8% off for the electrons of 12 semiconductors and 13% off for the holes of nine, which were mostly too light."}, "notes": ["A carrier's mass is the harmonic mean over directions.", "The distance to the next band is the least at one k-point, among the states within 0.1 eV of the edge.", "Values are capped at 50 mₑ. A heavier mass is only rough, and the interpolation's noise can make it far too light.", "The remaining notes are on the crystal's structure and ground state.", "The gap of an oxide of Zn, Cd, In or tetravalent Sn in r²SCAN is often half the real one."], "structure": {"cell": {"a": 5.508, "b": 28.379, "c": 5.695}, "sites": [["La", "8d", 0.2329, 0.1729, 0.0165], ["La", "8d", 0.2552, 0.0497, 0.9864], ["Zn", "4c", 0.2088, 0.25, 0.5556], ["Zn", "8d", 0.2476, 0.1101, 0.501], ["O", "4c", 0.3462, 0.25, 0.884], ["O", "8d", 0.0165, 0.6192, 0.2655], ["O", "8d", -0.0059, 0.6026, 0.7594], ["O", "8d", 0.2119, 0.6898, 0.9209], ["O", "8d", 0.2586, 0.5303, 0.0702]], "relaxed_in": "r²SCAN", "starting_structure": "a calculated one from the Materials Project"}, "values": {"electron_mass_mₑ": 0.95, "electron_masses_by_direction_mₑ": {"along a": 0.63, "along c": 0.67, "along b": 13}, "electron_density_of_states_mass_mₑ": 1.2, "effective_density_of_conduction_states_at_300_K_per_cm3": 3.1e+19, "conduction_bottom_at": "Γ", "distance_to_the_next_conduction_band_eV": 0.0, "hole_mass_mₑ": 0.79, "hole_masses_by_direction_mₑ": {"along a": 0.49, "along c": 0.57, "along b": "over 50"}, "hole_density_of_states_mass_mₑ": 2.1, "effective_density_of_valence_states_at_300_K_per_cm3": 7.7e+19, "valence_top_at": "Γ", "distance_to_the_next_valence_band_eV": 0.0}, "ground_state": {"method": "r²SCAN", "program": "dft", "energy_above_hull_meV_per_atom": 55, "magnetic_order": "none"}, "notes_on_the_results": {"notes": ["Holes, whose edge lies at Γ: 0.49 mₑ along a, 0.57 along c and 18000 along b, with a harmonic mean of 0.79. Their density-of-states mass, with all bands and valleys, is 2.11 mₑ. Four bands meet at the edge, to within 5 meV."]}, "run_times": {"this_property": ["r²SCAN single point with band energies, 6 runs (64 atoms, 18 k-points): from 37 s (bands at 12 k-points) to 7.9 min (bands at 320 k-points) on 16 vCPUs (Intel Xeon), summing to 20 min.", "BoltzTraP2, band interpolation and Boltzmann transport (64 atoms, 12 bands, 126 irreducible k-points): 6 s on 4 vCPUs (AMD EPYC).", "Together these used 5.4 vCPU-hours."]}}